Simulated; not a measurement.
{"formula": "Sr3NiNb2O9", "space_group": "P-3m1", "property": "surface energy and band edges", "of": {"face": "(0 0 0 1)", "termination": "half a plane of Ni, with SrO3 at 1.18 Å beneath it as cut"}, "method": {"name": "r²SCAN+U (U = 2.4 eV on Ni) on a slab, with HSE06 for the band edges that are marked so", "program": "dft", "known_error": "Magnets with a gap are untested, and on ten faces of other crystals ionisation energies were on average 0.8 eV too low in r²SCAN and 0.4 eV off in HSE06, and up to 1.7 and 1.1 too low. No slab in those tests had a U."}, "notes": ["The slab was started in the crystal's magnetic order, and no other was tried at the face.", "The band edges are the crystal's own, and leave out the face's states in the gap.", "The moments are sizes, for each element's outermost atoms, however deep those lie. Each is within a sphere whose radius is about 0.4 of its atom's shortest bond, so a change in that bond at the face changes the value by that alone.", "The cut leaves half of one plane on each side, and a face that ends in a whole plane can have very different values.", "The cut breaks 21.7 Sr–O (2.83 Å) and 10.9 Ni–O (2.04 Å) bonds per nm², for the two new faces together.", "With a U, the d or f electrons at a face may have several states, and no other was sought.", "The slab is bare and stoichiometric. A learned potential (PET-OMat) chose its cut and starting positions, from which r²SCAN+U relaxed it, with its middle held. A reconstruction may have been missed.", "The remaining notes are on the crystal's structure and ground state.", "In our tests on oxides of divalent Mn or Ni, the gap in r²SCAN with a U was mostly too narrow, by up to 1.8 eV.", "r²SCAN+U can choose the wrong magnetic order, or give one to a crystal that really has none."], "caution": "Some of these results are doubtful; see the notes after them.", "structure": {"cell": {"a": 5.646, "c": 6.94}, "sites": [["Sr", "1a", 0, 0, 0], ["Sr", "2d", "1/3", "2/3", 0.3356], ["Ni", "1b", 0, 0, 0.5], ["Nb", "2d", "1/3", "2/3", 0.8194], ["O", "3e", 0.5, 0, 0], ["O", "6i", 0.1688, 0.8312, 0.6715]], "relaxed_in": "r²SCAN+U (U = 2.4 eV on Ni)", "starting_structure": "a calculated one, made by putting other elements into a structure from the Materials Project or the Crystallography Open Database and relaxing it with the learned potential PET-OMat", "slab": {"atoms": 90, "thickness_A": 20.8, "surface_cell": {"a": 5.65, "b": 9.78, "gamma": 90.0}}}, "values": {"surface_energy_J_per_m2": null, "ionisation_energy_eV": 4.63, "electron_affinity_eV": 1.54, "ionisation_energy_hse06_eV": 5.3, "electron_affinity_hse06_eV": 1.22, "gap_at_face_eV": 2.49, "empty_surface_states_below_conduction_bottom_eV": 0.6, "tensile_surface_stress_averaged_over_directions_N_per_m": -1.0, "outer_atoms_move_out_from_slab_middle_A": {"Ni": -0.47}, "moment_within_spheres_of_topmost_atoms_μB": {"Ni": 1.51}, "their_moment_within_spheres_in_the_crystal_μB": {"Ni": 1.71}}, "ground_state": {"method": "r²SCAN+U", "program": "dft", "energy_above_hull_meV_per_atom": 0, "magnetic_order": "antiferromagnetic"}, "notes_on_the_results": {"notes": ["Relaxed in a learned potential, the crystal would itself distort in this face's cell. That may have lowered the surface energy by up to 0.15 J/m², so it isn't given as a value. The slab's free planes may have distorted too, so its other values are less sure.", "The surface stress isn't converged with thickness: a thinner slab gives -1.2 N/m."]}, "run_times": {"this_property": ["The learned potential PET-OMat, first guess at the structure, which DFT may not use (30 atoms): 10 s on 4 vCPUs (Intel Xeon).", "The learned potential PET-OMat, screening and relaxations of candidate slabs, 4 runs: from 3.5 min (at most 96 atoms, 1 face) to 10 min (at most 200 atoms, 5 faces) on 16 vCPUs (AMD EPYC), summing to 25 min.", "r²SCAN+U relaxation in a fixed cell, 6 runs (spin-polarised, cell with vacuum): from 57 s (60 atoms, 6 k-points, 7 steps) to 6.8 min (150 atoms, 4 k-points, 7 steps) on 16 vCPUs (AMD EPYC), summing to 19 min.", "r²SCAN+U single point, 13 runs (spin-polarised): from 13 s (30 atoms, 40 k-points) to 5.1 min (150 atoms, 6 k-points, cell with vacuum) on 16 vCPUs (AMD EPYC), summing to 23 min.", "r²SCAN+U single point with band energies, 3 runs (spin-polarised, cell with vacuum): from 4.6 min (90 atoms, 8 k-points, bands at 22 k-points) to 14 min (150 atoms, 6 k-points, bands at 17 k-points) on 16 vCPUs (AMD EPYC), summing to 23 min.", "r²SCAN+U single point with band energies, 2 runs (30 atoms, 18 k-points, bands at 1 k-point, spin-polarised): 25 to 26 s each on 4 vCPUs (AMD EPYC).", "HSE06 single point with band energies (30 atoms, 18 k-points, bands at 6 k-points, spin-polarised): 75 s on 16 vCPUs (AMD EPYC).", "HSE06 single point, 3 runs (spin-polarised, cell with vacuum): from 5.1 min (60 atoms, 6 k-points) to 8.8 min (90 atoms, 4 k-points) on 16 vCPUs (AMD EPYC), summing to 21 min.", "Together these used 30 vCPU-hours.", "These runs were for 3 cuts of its faces together."]}}